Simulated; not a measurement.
{"formula": "Ga2VO4", "space_group": "Imma", "property": "phonon spectrum", "method": {"name": "harmonic phonons by finite displacements in r²SCAN+U", "program": "The DFT code for the forces and phonopy 4.13 for the interpolation, with our own scripts for the force constants and sums", "known_error": "In our tests on crystals that r²SCAN makes magnetic metals, the highest optical frequency at Γ, without any longitudinal shift, was typically 4% from the measured one and at worst 19% (12 crystals), but it gave a stable ferromagnet (hcp Co) a large imaginary mode in two programs."}, "notes": ["The force constants are from frozen waves at 6 distinct wavevectors, on a superlattice that is at least 11 Å across.", "Its magnetic state has less symmetry than its space group, as has any distortion that comes with it, which can split modes, and where it makes two kinds of one named point, the softer is listed.", "The electrons are smeared by 0.15 eV, which weakens any anomaly that comes from the Fermi surface.", "The sums over the modes are given whether or not the crystal survives to each temperature, and leave out anharmonicity, thermal expansion, the electrons' part and the spins' part.", "The k-points can move a metal's low modes far: in our tests a denser mesh raised one by half in one metal, and made a large imaginary one real in another.", "An instability that the Fermi surface causes between the calculated wavevectors could be missed, as could a weak one to a uniform strain.", "The Debye temperature is that of a Debye spectrum with the same mean frequency, and can lie far from the usual one, which rests on the sound waves.", "The dispersion's lines are in the reciprocal axes of the conventional cell, and run from Γ up to the wave that doubles the primitive cell. A point with * is interpolated, which is least sure for the lowest branches, and can make a real mode imaginary. The moments make some equivalent directions unlike. Each line is only one of those, and its indices don't say which.", "Wavevectors q are in the reciprocal axes of the conventional cell.", "The remaining notes are on the crystal's structure and ground state.", "r²SCAN+U can choose the wrong magnetic order, or give one to a crystal that really has none."], "caution": "Some of these results are doubtful; see the notes after them.", "structure": {"cell": {"a": 5.754, "b": 6.038, "c": 8.413}, "sites": [["Ga", "4a", 0, 0, 0], ["Ga", "4e", 0, 0.25, 0.6357], ["V", "4c", 0.25, 0.25, 0.25], ["O", "8h", 0, -0.002, 0.2333], ["O", "8i", 0.2359, 0.25, 0.9992]], "relaxed_in": "r²SCAN+U (U = 1 eV on V)", "starting_structure": "a calculated one from the Alexandria database"}, "values": {"has_imaginary_modes": false, "highest_frequency_cm-1": 696, "optical_frequencies_at_gamma_cm-1": [148, 157, 174, 176, 180, 199, 200, 204, 216, 239, 265, 299, 326, 331, 341, 352, 361, 368, 377, 381, 386, 420, 421, 451, 455, 455, 476, 491, 509, 512, 529, 549, 557, 597, 597, 625, 631, 672, 687], "frequencies_at_zone_boundary_cm-1": {"q = (1/2, 0, 1/2)": [107, 107, 130, 142, 146, 174, 177, 183, 188, 219, 229, 230, 251, 288, 295, 308, 320, 329, 341, 348, 379, 386, 405, 420, 435, 439, 459, 459, 468, 475, 490, 513, 519, 542, 569, 570, 610, 619, 625, 628, 675, 684], "q = (0, 1/2, 1/2)": [109, 111, 117, 125, 151, 160, 182, 191, 219, 221, 231, 246, 269, 275, 279, 299, 302, 348, 354, 366, 370, 376, 390, 406, 424, 440, 449, 456, 464, 477, 480, 504, 533, 542, 546, 557, 586, 600, 648, 655, 659, 696], "q = (0, 0, 1)": [122, 129, 143, 158, 161, 167, 174, 180, 200, 240, 244, 258, 271, 276, 280, 291, 296, 310, 317, 348, 376, 384, 395, 427, 433, 443, 446, 466, 466, 468, 483, 517, 533, 540, 549, 559, 606, 627, 632, 646, 661, 678], "q = (1/2, 1/2, 0)": [123, 123, 149, 149, 173, 173, 186, 186, 213, 213, 229, 229, 258, 258, 302, 302, 311, 311, 353, 353, 395, 395, 414, 414, 432, 432, 465, 465, 481, 481, 486, 486, 542, 543, 569, 570, 582, 582, 654, 654, 668, 668]}, "dispersion_cm-1": {"(ζ, 0, 0)": {"ζ = 0": [0, 0, 0, 148, 157, 174, 176, 180, 199, 200, 204, 216, 239, 265, 299, 326, 331, 341, 352, 361, 368, 377, 381, 386, 420, 421, 451, 455, 455, 476, 491, 509, 512, 529, 549, 557, 597, 597, 625, 631, 672, 687], "ζ = 1/2*": [101, 117, 151, 160, 162, 164, 174, 178, 181, 203, 216, 245, 250, 293, 296, 312, 313, 332, 335, 353, 370, 385, 403, 420, 435, 443, 456, 469, 470, 481, 483, 515, 518, 539, 573, 578, 604, 619, 624, 625, 667, 688], "ζ = 1": [122, 129, 143, 158, 161, 167, 174, 180, 200, 240, 244, 258, 271, 276, 280, 291, 296, 310, 317, 348, 376, 384, 395, 427, 433, 443, 446, 466, 466, 468, 483, 517, 533, 540, 549, 559, 606, 627, 632, 646, 661, 678]}, "(0, ζ, 0)": {"ζ = 0": [0, 0, 0, 148, 157, 174, 176, 180, 199, 200, 204, 216, 239, 265, 299, 326, 331, 341, 352, 361, 368, 377, 381, 386, 420, 421, 451, 455, 455, 476, 491, 509, 512, 529, 549, 557, 597, 597, 625, 631, 672, 687], "ζ = 1/2*": [93, 112, 129, 153, 161, 170, 188, 188, 210, 213, 219, 240, 245, 286, 292, 304, 319, 323, 354, 372, 375, 381, 383, 394, 435, 443, 448, 461, 462, 479, 485, 494, 535, 544, 546, 553, 588, 599, 642, 657, 660, 694], "ζ = 1": [122, 129, 143, 158, 161, 167, 174, 180, 200, 240, 244, 258, 271, 276, 280, 291, 296, 310, 317, 348, 376, 384, 395, 427, 433, 443, 446, 466, 466, 468, 483, 517, 533, 540, 549, 559, 606, 627, 632, 646, 661, 678]}, "(0, 0, ζ)": {"ζ = 0": [0, 0, 0, 148, 157, 174, 176, 180, 199, 200, 204, 216, 239, 265, 299, 326, 331, 341, 352, 361, 368, 377, 381, 386, 420, 421, 451, 455, 455, 476, 491, 509, 512, 529, 549, 557, 597, 597, 625, 631, 672, 687], "ζ = 1/2*": [66, 78, 140, 154, 158, 164, 174, 177, 192, 194, 221, 224, 268, 271, 299, 304, 320, 340, 344, 354, 376, 379, 391, 401, 402, 433, 451, 458, 471, 474, 480, 519, 524, 539, 543, 558, 611, 618, 619, 629, 670, 685], "ζ = 1": [122, 129, 143, 158, 161, 167, 174, 180, 200, 240, 244, 258, 271, 276, 280, 291, 296, 310, 317, 348, 376, 384, 395, 427, 433, 443, 446, 466, 466, 468, 483, 517, 533, 540, 549, 559, 606, 627, 632, 646, 661, 678]}}, "density_of_states": {"bin_width_cm-1": 40, "percent_of_modes": [0, 1, 3, 7, 11, 6, 5, 8, 7, 7, 7, 11, 5, 7, 5, 4, 6, 2]}, "mean_frequency_cm-1": 377, "mean_frequency_by_element_cm-1": {"Ga": 234, "V": 293, "O": 470}, "debye_temperature_of_the_mean_frequency_K": 723, "widest_gap_cm-1": 0, "zero_point_energy_meV_per_atom": 70.1, "vibrational_free_energy_meV_per_atom": {"50 K": 70, "100 K": 69, "200 K": 63, "298 K": 49, "600 K": -28, "1000 K": -186}, "vibrational_entropy_J_per_K_mol_atoms": {"50 K": 0.6, "100 K": 3.0, "200 K": 10.0, "298 K": 16.6, "600 K": 31.5, "1000 K": 43.6}, "isochoric_heat_capacity_J_per_K_mol_atoms": {"50 K": 1.6, "100 K": 6.2, "200 K": 14.3, "298 K": 18.7, "600 K": 23.1, "1000 K": 24.2}, "isochoric_specific_heat_at_298_K_J_per_g_K": 0.514, "mean_on_site_force_constant_N_per_m": {"Ga": 278, "V": 303, "O": 225}, "rms_displacement_along_one_axis_at_298_K_Å": {"Ga": 0.061, "V": 0.06, "O": 0.068}, "rms_displacement_along_one_axis_at_0_K_Å": {"Ga": 0.036, "V": 0.037, "O": 0.051}, "rms_displacement_by_axis_at_298_K_Å": {"Ga": {"a": 0.064, "b": 0.061, "c": 0.059}, "V": {"a": 0.064, "b": 0.058, "c": 0.057}, "O": {"a": 0.069, "b": 0.07, "c": 0.067}}}, "ground_state": {"method": "r²SCAN+U", "program": "dft", "energy_above_hull_meV_per_atom": 49, "magnetic_order": "antiferromagnetic"}, "notes_on_the_results": {"notes": ["The zone's boundary is listed only where a wave doubles the cell. The softest mode there has 72% of its kinetic energy on Ga and 19% on O, and moves the atoms mostly along b. Ga moves furthest.", "The spectrum has no gap wider than 6 cm⁻¹.", "It's calculated as a metal, without LO–TO splitting, so if the real crystal has a gap, the top of each band of modes may be too low.", "The forces are those of its calculated antiferromagnetic order at 0 K.", "The remaining notes are on the crystal's structure and ground state.", "The crystal comes out as a metal with its U, which suits insulators: a U favours moments, and an order of charges or orbitals that would open a gap can be missed."]}, "run_times": {"this_property": ["r²SCAN+U single point, 121 runs (spin-polarised): from 42 s (28 atoms, 180 k-points) to 4.0 min (56 atoms, 90 k-points) on 16 vCPUs (AMD EPYC), summing to 5.1 h.", "phonopy, phonon spectrum and thermal properties from given force constants (14 atoms): 3 s on 4 vCPUs (Intel Xeon).", "phonopy, phonon density of states from given force constants (14 atoms): 2 s on 4 vCPUs (Intel Xeon).", "phonopy, phonon dispersion from given force constants (14 atoms): 2 s on 4 vCPUs (Intel Xeon).", "Together these used 81 vCPU-hours."]}}